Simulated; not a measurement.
{"formula": "SrLa4Te5", "space_group": "I4/mmm", "property": "band gap", "method": {"name": "HSE06, without phonons or spin–orbit coupling", "program": "dft", "known_error": "In our tests HSE06 closed several narrow gaps, of up to 0.3 eV, and an optical one of 0.75 eV. A zero can also be false where the real crystal has a lower symmetry."}, "notes": ["The calculation keeps the crystal's symmetry, so it could miss a gap that needs orbitals or charges to order, or atoms to pair."], "values": {"band_gap_eV": 0.0, "band_gap_with_spin_orbit_eV": null}, "structure": {"cell": {"a": 4.585, "c": 32.529}, "sites": [["Sr", "2a", 0, 0, 0], ["La", "4e", 0, 0, 0.2004], ["La", "4e", 0, 0, 0.3984], ["Te", "2b", 0, 0, 0.5], ["Te", "4e", 0, 0, 0.1003], ["Te", "4e", 0, 0, 0.2996]], "relaxed_in": "r²SCAN+rVV10", "starting_structure": "a calculated one from the Alexandria database"}, "ground_state": {"method": "r²SCAN+rVV10", "program": "dft", "energy_above_hull_meV_per_atom": 15, "band_gap_eV": 0.0, "band_gap_with_spin_orbit_eV": 0.0, "magnetic_order": "none"}, "notes_on_the_results": {"notes": ["HSE06 with spin–orbit coupling wasn't run, since so plain a metal would have no gap with it either."]}, "run_times": {"this_property": ["HSE06 single point with band energies (10 atoms, 49 k-points, bands at 8 k-points): 28 s on 16 vCPUs (AMD EPYC)."]}}